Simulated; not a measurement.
{"formula": "C5H8Cl8N6O4P6", "space_group": "P-1", "property": "electric field gradients and quadrupole couplings", "method": {"name": "r²SCAN+rVV10", "program": "dft", "known_error": "In our tests on 74 crystals, 83 quadrupole couplings of various elements lay typically 10% from the measured ones, and within 25% four times in five, though small ones can be far off."}, "notes": ["The gradients are for atoms at rest. Vzz is the tensor's principal value of largest size. A coupling is the size of eQVzz/h, for the isotope's tabulated quadrupole moment Q (Stone, IAEA, INDC(NDS)-0833, 2021). A site's number counts its element's sites in the structure's order.", "Our tests had no ²H, and no ¹⁴N in a molecule. Where water or a CH₃, NH₃ or NH₄ group turns, a measured coupling is an average, and can be far smaller.", "The remaining notes are on the crystal's structure and ground state.", "In a crystal of molecules, the gap in r²SCAN+rVV10 was typically 35 to 45% narrower than by G₀W₀ in our tests."], "caution": "Some of these results are doubtful; see the notes after them.", "structure": {"cell": {"a": 6.101, "b": 7.809, "c": 23.92, "alpha": 96.1, "beta": 94.68, "gamma": 99.32}, "sites": [["C", "2i", 0.0206, 0.3401, 0.3262], ["C", "2i", 0.0445, 0.2975, 0.2237], ["C", "2i", 0.1726, 0.385, 0.2799], ["C", "2i", 0.243, 0.5807, 0.2771], ["C", "2i", 0.3848, 0.3066, 0.2913], ["H", "2i", 0.0185, 0.8408, 0.7742], ["H", "2i", 0.0232, 0.2064, 0.3351], ["H", "2i", 0.0936, 0.637, 0.7879], ["H", "2i", 0.1496, 0.6462, 0.6877], ["H", "2i", 0.3321, 0.6462, 0.3171], ["H", "2i", 0.3401, 0.1692, 0.2976], ["H", "2i", 0.3545, 0.6002, 0.2442], ["H", "2i", 0.4886, 0.3788, 0.3283], ["P", "2i", 0.0417, 0.4026, 0.6006], ["P", "2i", 0.0466, 0.2276, 0.6909], ["P", "2i", 0.2159, 0.9187, 0.4082], ["P", "2i", 0.3295, 0.9084, 0.1249], ["P", "2i", 0.4096, 0.2332, 0.1846], ["P", "2i", 0.4529, 0.8077, 0.9207], ["O", "2i", 0.0562, 0.6662, 0.2608], ["O", "2i", 0.0979, 0.4519, 0.3787], ["O", "2i", 0.1872, 0.3128, 0.1787], ["O", "2i", 0.4747, 0.6818, 0.755], ["N", "2i", 0.1268, 0.751, 0.4371], ["N", "2i", 0.1414, 0.9217, 0.3433], ["N", "2i", 0.1852, 0.3532, 0.6532], ["N", "2i", 0.3553, 0.0254, 0.1841], ["N", "2i", 0.4411, 0.9914, 0.0742], ["N", "2i", 0.4377, 0.6942, 0.861], ["Cl", "2i", 0.0024, 0.8176, 0.101], ["Cl", "2i", 0.144, 0.1321, 0.4527], ["Cl", "2i", 0.1485, 0.78, 0.9467], ["Cl", "2i", 0.2561, 0.5191, 0.5517], ["Cl", "2i", 0.2616, 0.1191, 0.7366], ["Cl", "2i", 0.3793, 0.3033, 0.0211], ["Cl", "2i", 0.4425, 0.6853, 0.1339], ["Cl", "2i", 0.4484, 0.0336, 0.5809]], "relaxed_in": "r²SCAN+rVV10", "starting_structure": "a measured one from the Crystallography Open Database"}, "values": {"sites": {"C1": {"Vzz_1e21_V_per_m2": 5.16, "asymmetry": 0.33}, "C2": {"Vzz_1e21_V_per_m2": 4.85, "asymmetry": 0.35}, "C3": {"Vzz_1e21_V_per_m2": -0.32, "asymmetry": 0.47}, "C4": {"Vzz_1e21_V_per_m2": 5.24, "asymmetry": 0.26}, "C5": {"Vzz_1e21_V_per_m2": 5.08, "asymmetry": 0.3}, "H1": {"Vzz_1e21_V_per_m2": 2.62, "asymmetry": 0.08, "isotope": "2H", "quadrupole_coupling_size_MHz": 0.181, "highest_NQR_line_MHz": 0.139}, "H2": {"Vzz_1e21_V_per_m2": 2.61, "asymmetry": 0.08, "isotope": "2H", "quadrupole_coupling_size_MHz": 0.18, "highest_NQR_line_MHz": 0.139}, "H3": {"Vzz_1e21_V_per_m2": 2.67, "asymmetry": 0.07, "isotope": "2H", "quadrupole_coupling_size_MHz": 0.185, "highest_NQR_line_MHz": 0.142}, "H4": {"Vzz_1e21_V_per_m2": 2.64, "asymmetry": 0.11, "isotope": "2H", "quadrupole_coupling_size_MHz": 0.182, "highest_NQR_line_MHz": 0.142}, "H5": {"Vzz_1e21_V_per_m2": 2.62, "asymmetry": 0.11, "isotope": "2H", "quadrupole_coupling_size_MHz": 0.181, "highest_NQR_line_MHz": 0.141}, "H6": {"Vzz_1e21_V_per_m2": 2.54, "asymmetry": 0.08, "isotope": "2H", "quadrupole_coupling_size_MHz": 0.175, "highest_NQR_line_MHz": 0.135}, "H7": {"Vzz_1e21_V_per_m2": 2.69, "asymmetry": 0.08, "isotope": "2H", "quadrupole_coupling_size_MHz": 0.186, "highest_NQR_line_MHz": 0.143}, "H8": {"Vzz_1e21_V_per_m2": 2.66, "asymmetry": 0.08, "isotope": "2H", "quadrupole_coupling_size_MHz": 0.184, "highest_NQR_line_MHz": 0.142}, "P1": {"Vzz_1e21_V_per_m2": 4.89, "asymmetry": 0.87}, "P2": {"Vzz_1e21_V_per_m2": 4.23, "asymmetry": 0.83}, "P3": {"Vzz_1e21_V_per_m2": -5.09, "asymmetry": 0.88}, "P4": {"Vzz_1e21_V_per_m2": -5.03, "asymmetry": 0.96}, "P5": {"Vzz_1e21_V_per_m2": 4.59, "asymmetry": 0.5}, "P6": {"Vzz_1e21_V_per_m2": 4.84, "asymmetry": 0.97}, "O1": {"Vzz_1e21_V_per_m2": 16.0, "asymmetry": 0.66, "isotope": "17O", "quadrupole_coupling_size_MHz": 9.91, "highest_NQR_line_MHz": 2.77}, "O2": {"Vzz_1e21_V_per_m2": 15.8, "asymmetry": 0.6, "isotope": "17O", "quadrupole_coupling_size_MHz": 9.78, "highest_NQR_line_MHz": 2.76}, "O3": {"Vzz_1e21_V_per_m2": 15.5, "asymmetry": 0.73, "isotope": "17O", "quadrupole_coupling_size_MHz": 9.59, "highest_NQR_line_MHz": 2.65}, "O4": {"Vzz_1e21_V_per_m2": 15.5, "asymmetry": 0.78, "isotope": "17O", "quadrupole_coupling_size_MHz": 9.57, "highest_NQR_line_MHz": 2.63}, "N1": {"Vzz_1e21_V_per_m2": 5.96, "asymmetry": 0.31, "isotope": "14N", "quadrupole_coupling_size_MHz": 2.95, "highest_NQR_line_MHz": 2.44}, "N2": {"Vzz_1e21_V_per_m2": 5.88, "asymmetry": 0.18, "isotope": "14N", "quadrupole_coupling_size_MHz": 2.9, "highest_NQR_line_MHz": 2.31}, "N3": {"Vzz_1e21_V_per_m2": 5.52, "asymmetry": 0.81, "isotope": "14N", "quadrupole_coupling_size_MHz": 2.73, "highest_NQR_line_MHz": 2.6}, "N4": {"Vzz_1e21_V_per_m2": 5.55, "asymmetry": 0.56, "isotope": "14N", "quadrupole_coupling_size_MHz": 2.74, "highest_NQR_line_MHz": 2.44}, "N5": {"Vzz_1e21_V_per_m2": 6.0, "asymmetry": 0.18, "isotope": "14N", "quadrupole_coupling_size_MHz": 2.97, "highest_NQR_line_MHz": 2.36}, "N6": {"Vzz_1e21_V_per_m2": 5.54, "asymmetry": 0.55, "isotope": "14N", "quadrupole_coupling_size_MHz": 2.74, "highest_NQR_line_MHz": 2.43}, "Cl1": {"Vzz_1e21_V_per_m2": 28.1, "asymmetry": 0.02, "Vzz_axis": "towards a neighbouring P", "isotope": "35Cl", "quadrupole_coupling_size_MHz": 55.5, "highest_NQR_line_MHz": 27.8}, "Cl2": {"Vzz_1e21_V_per_m2": 28.4, "asymmetry": 0.05, "Vzz_axis": "towards a neighbouring P", "isotope": "35Cl", "quadrupole_coupling_size_MHz": 56.1, "highest_NQR_line_MHz": 28.1}, "Cl3": {"Vzz_1e21_V_per_m2": 29.3, "asymmetry": 0.05, "Vzz_axis": "towards a neighbouring P", "isotope": "35Cl", "quadrupole_coupling_size_MHz": 57.9, "highest_NQR_line_MHz": 29.0}, "Cl4": {"Vzz_1e21_V_per_m2": 27.8, "asymmetry": 0.05, "Vzz_axis": "towards a neighbouring P", "isotope": "35Cl", "quadrupole_coupling_size_MHz": 54.9, "highest_NQR_line_MHz": 27.4}, "Cl5": {"Vzz_1e21_V_per_m2": 28.2, "asymmetry": 0.02, "Vzz_axis": "towards a neighbouring P", "isotope": "35Cl", "quadrupole_coupling_size_MHz": 55.7, "highest_NQR_line_MHz": 27.9}, "Cl6": {"Vzz_1e21_V_per_m2": 28.4, "asymmetry": 0.05, "Vzz_axis": "towards a neighbouring P", "isotope": "35Cl", "quadrupole_coupling_size_MHz": 56.0, "highest_NQR_line_MHz": 28.0}, "Cl7": {"Vzz_1e21_V_per_m2": 28.9, "asymmetry": 0.03, "Vzz_axis": "towards a neighbouring P", "isotope": "35Cl", "quadrupole_coupling_size_MHz": 57.1, "highest_NQR_line_MHz": 28.5}, "Cl8": {"Vzz_1e21_V_per_m2": 28.5, "asymmetry": 0.0, "Vzz_axis": "towards a neighbouring P", "isotope": "35Cl", "quadrupole_coupling_size_MHz": 56.4, "highest_NQR_line_MHz": 28.2}}}, "ground_state": {"method": "r²SCAN+rVV10", "program": "dft", "energy_above_hull_meV_per_atom": 194, "magnetic_order": "none"}, "notes_on_the_results": {"notes": ["By Löwdin's projections, Cl3's p orbital along the axis of Vzz holds 1.41 electrons, and the two across it 1.92 each on average; Cl7's p orbital along the axis of Vzz holds 1.40 electrons, and the two across it 1.92 each on average; Cl8's p orbital along the axis of Vzz holds 1.42 electrons, and the two across it 1.92 each on average. These counts move charge from anions to cations, so they compare only between sites with like neighbours, and to about 0.03 electron. In our tests such counts followed large changes of a gradient, but not always those of about 10%.", "Where the asymmetry is near 1, Vzz's sign and axis say little."]}, "run_times": {"this_property": ["r²SCAN+rVV10 single point with electric field gradients (74 atoms, 40 k-points): 47 s on 16 vCPUs (Intel Xeon).", "r²SCAN+rVV10 single point (74 atoms, 40 k-points): 2.6 min on 16 vCPUs (Intel Xeon).", "Together these used 54 vCPU-minutes."]}}